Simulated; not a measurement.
{"material": "amorphous Ge₃₃As₉Te₅₈", "nominal_atomic_percent": {"As": 9.0, "Ge": 33.0, "Te": 58.0}, "how_its_cells_were_made": "A learned potential (a NEP) cooled 6 melts of about 99 atoms (starting temperature 1200 K) at 0.7 K/ps, under 0.3 GPa, and another, PET-MAD, annealed them. VASP, in r²SCAN+rVV10 without spin, then relaxed each glass's atoms and volume at 0 K. The melts were cooled under a load, which was chosen to bring six trial glasses near their measured densities. So fast a quench leaves more disorder than a real glass has, and the composition may really crystallise or unmix.", "cell": "Number 3 of 6. One cell's values scatter about the glass's.", "atoms_in_the_cell": {"As": 8, "Ge": 32, "Te": 56}, "structure": {"method": "A learned potential's quench, last relaxed in r²SCAN+rVV10 by our DFT code.", "cubic_cell_side_angstrom": 14.616, "positions_angstrom": {"As": [[12.4, 1.0, 8.14], [5.47, 5.68, 3.55], [7.06, 13.04, 9.57], [14.38, 3.05, 14.29], [14.04, 3.42, 5.65], [7.09, 6.64, 6.79], [9.43, 6.11, 1.02], [9.55, 9.57, 13.65]], "Ge": [[14.11, 10.19, 6.25], [8.22, 4.3, 10.56], [6.7, 9.12, 6.52], [7.47, 2.24, 13.79], [4.39, 0.54, 7.35], [2.39, 8.43, 13.01], [9.16, 3.17, 2.95], [3.38, 4.98, 7.16], [12.97, 11.68, 0.78], [3.06, 3.08, 1.48], [7.82, 0.55, 4.85], [8.27, 7.48, 13.94], [10.95, 14.09, 2.52], [2.88, 9.57, 6.87], [9.78, 11.81, 11.64], [7.8, 12.59, 7.21], [4.58, 14.39, 0.02], [6.0, 10.87, 13.89], [11.24, 4.51, 13.23], [1.56, 2.29, 5.13], [4.77, 1.51, 10.94], [1.63, 9.87, 10.27], [13.81, 3.05, 8.07], [1.88, 11.77, 0.33], [12.94, 6.84, 5.42], [9.34, 13.36, 13.69], [13.24, 14.47, 6.07], [6.49, 7.86, 2.76], [1.33, 0.2, 8.88], [13.01, 9.75, 12.35], [4.8, 7.73, 10.24], [10.13, 4.42, 7.65]], "Te": [[2.43, 7.7, 8.8], [9.38, 14.04, 10.13], [5.71, 5.47, 8.75], [4.69, 12.16, 1.37], [12.67, 8.41, 7.47], [6.02, 3.82, 12.08], [1.05, 11.35, 7.97], [8.64, 6.89, 11.41], [9.69, 2.53, 12.22], [0.25, 5.6, 0.2], [6.27, 14.38, 12.61], [13.25, 8.38, 3.31], [8.5, 0.48, 2.23], [7.59, 10.67, 10.75], [9.59, 14.42, 6.57], [7.52, 3.07, 5.18], [0.08, 7.95, 11.54], [8.68, 11.32, 0.89], [9.01, 10.31, 6.81], [12.38, 4.97, 9.1], [0.7, 5.68, 5.52], [11.84, 14.13, 0.03], [3.41, 13.55, 9.63], [12.25, 12.05, 5.82], [7.43, 4.42, 1.23], [5.15, 1.59, 1.87], [3.81, 10.48, 12.07], [1.72, 9.08, 0.79], [1.57, 2.76, 9.21], [11.8, 3.1, 0.95], [2.59, 2.78, 13.48], [5.83, 8.21, 0.18], [9.06, 7.72, 3.07], [11.52, 10.3, 10.33], [4.1, 2.91, 5.41], [11.79, 8.49, 14.33], [0.31, 12.4, 2.42], [1.0, 1.96, 2.58], [12.34, 1.18, 4.0], [4.11, 6.96, 5.46], [5.86, 13.5, 5.5], [1.32, 14.39, 6.13], [10.6, 11.59, 3.17], [2.14, 0.01, 13.68], [3.61, 6.27, 12.3], [13.61, 14.03, 9.76], [5.85, 9.95, 4.14], [14.32, 11.89, 12.92], [13.39, 3.44, 11.91], [1.15, 9.0, 4.58], [11.15, 5.01, 5.1], [12.89, 5.41, 2.22], [6.39, 1.57, 8.79], [3.35, 5.62, 1.96], [9.35, 6.99, 8.09], [5.09, 10.58, 7.99]]}}, "density": {"method": "The volume that VASP's r²SCAN+rVV10 gave after the learned potential's quench.", "known_error": "It was about 4% under the measured density in 32 chalcogenide glasses and films.", "g_per_cm3": 5.36}, "thermal_conductivity": {"method": "Calculated by the harmonic theory of Allen and Feldman, in r²SCAN+rVV10 without spin, by our plane-wave PAW DFT code. That relaxed the cell's atoms again at its volume, to 0.003 eV/Å, and found its force constants by perturbation theory, at 300 eV and Γ. They were interpolated to 4×4×4 wavevectors, with the long-ranged forces of the Born charges. A mode's diffusivity sums its couplings to the others by the heat flux, and we gave that sum's delta function a Gaussian's standard deviation of 0.31 meV, which is four spacings of the lower half of the modes. The modes have Bose–Einstein statistics, and the structure is frozen at every temperature. Anharmonicity, the long free paths of sound waves, any electrons' heat and a film's interfaces are left out.", "known_error": "It usually reads low, and it failed its check on changes. For about 35 chalcogenide glasses and films at room temperature, it gave a median of about 0.75 of the measured value, and 0.6 to 1.15 for eight in ten. Most bulk selenides read about 0.7, as did Ge₂Sb₂Te₅, the best-measured film, while one laboratory's films and two Te-rich glasses mostly read high. It followed the changes among bulk Ge–Ga–Se glasses, but among like tellurides it did worse than assuming none. Other temperatures are unchecked, and many such glasses soften or crystallise below 600 K.", "at_300_k_w_per_m_k": 0.143, "along_x_y_and_z_at_300_k_w_per_m_k": [0.149, 0.14, 0.14], "by_temperature_w_per_m_k": {"100 K": 0.134, "150 K": 0.139, "200 K": 0.141, "250 K": 0.142, "300 K": 0.143, "400 K": 0.144, "500 K": 0.144, "600 K": 0.144}}, "dielectric_response": {"method": "Perturbation theory in r²SCAN+rVV10 by our DFT code, on one shifted k-point, with the ions' part from the harmonic modes at Γ. One soft mode can dominate that part in a cell.", "known_error": "These weren't checked against measurements, and defect levels in a quenched cell's gap can inflate them. In 99 chalcogenide cells the electronic constant was a median 6% above that of a method in VASP, and the static one 9%. In this cell, the program warned that the k-points may be too few for this response.", "electronic_dielectric_constant": 17.0, "static_dielectric_constant": 27.1, "mean_born_charges_e": {"As": 0.93, "Ge": 2.16, "Te": -1.36}}, "run_times": ["r²SCAN+rVV10 relaxation, perturbation theory with a field and Allen–Feldman sums in our DFT code (96 atoms): 759 s on 16 vCPUs (AMD EPYC)."]}